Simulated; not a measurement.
{"formula": "K3CePu2S6", "space_group": "C2/m", "property": "magnetic ordering temperature, exchange couplings and magnons", "method": {"name": "r²SCAN+rVV10 fit to collinear orders' energies, with a classical Monte Carlo", "program": "The DFT code and UppASD 6.0.2", "known_error": "Our tests had too few crystals with such spins to give its error."}, "notes": ["These values belong to the calculated collinear order, which may well not be the real one, and another order would have others.", "Because of the f moments of Ce and Pu, none of the figures below is given as a value.", "The Curie–Weiss temperature is much rougher than an ordering temperature, and can have the wrong sign where couplings compete.", "The remaining notes are on the crystal's structure and ground state.", "r²SCAN leaves the 4f electron of trivalent Ce at the Fermi level, which can make an insulator a metal. A partly filled 4f shell has several states in r²SCAN, and a calculation can end in one that is up to 0.1 eV per atom above the lowest.", "A partly filled 5f shell has several states in r²SCAN, and a calculation can end in one that is up to 0.1 eV per atom above the lowest, with another gap and another ranking of the magnetic orders.", "r²SCAN puts the filled 5f levels of plutonium too high and the empty ones too low, so the real gap may be much wider than r²SCAN's.", "r²SCAN+rVV10 can choose the wrong magnetic order, or give one to a crystal that really has none."], "caution": "Some of these results are doubtful; see the notes after them.", "structure": {"cell": {"a": 7.187, "b": 12.55, "c": 7.625, "beta": 108.45}, "sites": [["K", "2a", 0, 0, 0], ["K", "4g", 0, 0.3338, 0], ["Ce", "2d", 0, 0.5, 0.5], ["Pu", "4h", 0, 0.1667, 0.5], ["S", "4i", 0.2306, 0, 0.7077], ["S", "8j", 0.2379, 0.3313, 0.7075]], "relaxed_in": "r²SCAN+rVV10", "starting_structure": "a calculated one from the Alexandria database"}, "values": {"curie_temperature_K": null}, "ground_state": {"method": "r²SCAN+rVV10", "program": "dft", "energy_above_hull_meV_per_atom": 0, "magnetic_order": "ferromagnetic", "kind_of_order_is_decided_in_this_method": false}, "notes_on_the_results": {"notes": ["The couplings are from the energies of collinear orders, with the relaxed crystal held. 16 runs were made, in cells of up to 24 atoms, of which 2 are left out, for moments that changed their sizes or directions. The k-meshes have 30 to 64 points.", "They are fitted to E = −Σ J e·e over pairs of unit vectors, so a positive J favours parallel spins. There are 8 couplings, out to 7.6 Å, which take in those of longer bonds. Of the couplings, 1 is too small to tell from none, and taken as none. The fit has no separate term for 4 bonds within that reach, the shortest at 7.23 Å, so their couplings are either missing or taken in by others. The fit misses the energies by 0.02 meV per spin, where those energies span 32 meV per spin. The spins are Ce 1.0 and Pu 5.0 μB, by the orders' net moments. Spin–orbit coupling is left out, and the functional describes the f moments of Ce and Pu badly, so what follows may be far from the truth.", "The chief couplings in meV, each with the first atom's number of such neighbours: Pu–Pu +2.3 (2 at 4.16 Å), −18.4 (1 at 4.18 Å), −1.6 (2 at 7.19 Å); Ce–Pu +11.4 (4 at 4.16 Å), +2.4 (2 at 4.18 Å); Ce–Ce +0.9 (2 at 7.19 Å), −1.3 (4 at 7.23 Å).", "All of one atom's couplings add up to: Ce +47.2, Pu +8.25 meV.", "Cooled in UppASD, the model ends in a spiral or canted state, 2.2 meV per spin below this order. That gain is 17.3% of the cooled state's energy. In that state the Ce–Pu pairs at 4.16 Å that are parallel in this order have a mean cosine of +0.61, and the Pu–Pu pairs at 4.18 Å that are parallel in this order have a mean cosine of −0.26.", "In a classical Monte Carlo (UppASD) the cooled state orders at 20 K, against 105 K in mean field. That state isn't the collinear order that was calculated. In one direction its order has next to no stiffness, since its layers or chains are hardly coupled or since couplings cancel, and a lone layer or chain of such spins never quite orders. So the Monte Carlo's figure is only an estimate: the temperature at which the order spreads across the finite sample that was simulated, or across one of its layers. Whether and where the real crystal orders would depend on its anisotropy and on quantum fluctuations, which are left out. The Curie–Weiss temperature is −27 K for these classical spins.", "With the same couplings, quantum spins that all had one S would have mean-field and Curie–Weiss temperatures (S + 1)/S times as large as these classical ones. But the model's moments differ in size, and if the real spins do too, no such factor holds.", "The remaining notes are on the crystal's structure and ground state.", "The ground state's moments on plutonium are the spins alone, without the orbital moments that spin–orbit coupling brings. The real moments on plutonium, and their order, may be quite different, or they may vanish.", "The magnetic order is undecided, since the lowest states are too close to rank with confidence.", "The gap depends on the order: in r²SCAN+rVV10 and on the same k-points, another state, with opposed spins and no net moment, has a gap that is 0.12 eV wider."]}, "run_times": {"this_property": ["r²SCAN+rVV10 single point, 16 runs (spin-polarised): from 82 s (24 atoms, 30 k-points) to 26 min (24 atoms, 32 k-points) on 16 vCPUs, summing to 87 min.", "UppASD, classical Heisenberg Monte Carlo temperature scan with the model's ground state (3 spins and 14 couplings per cell, supercells of some thousands of spins): 87 s on 16 vCPUs (AMD EPYC).", "Together these used 24 vCPU-hours."]}}